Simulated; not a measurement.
{"formula": "Y8AsTe4S3", "space_group": "R-3m", "property": "electric field gradients and quadrupole couplings", "method": {"name": "r²SCAN+rVV10", "program": "dft", "known_error": "In our tests on 74 crystals, 83 quadrupole couplings of various elements lay typically 10% from the measured ones, and within 25% four times in five, though small ones can be far off."}, "notes": ["The gradients are for atoms at rest. Vzz is the tensor's principal value of largest size. A coupling is the size of eQVzz/h, for the isotope's tabulated quadrupole moment Q (Stone, IAEA, INDC(NDS)-0833, 2021). A site's number counts its element's sites in the structure's order.", "Spin–orbit coupling is left out, which can move the gradients at and beside Te. In our tests it moved some heavy elements' by next to nothing, and Bi's in Bi₂Se₃ by over half."], "caution": "Some of these results are doubtful; see the notes after them.", "structure": {"cell": {"a": 8.182, "c": 20.911}, "sites": [["Y", "6c", 0, 0, 0.2654], ["Y", "18h", 0.1643, 0.8357, 0.5975], ["As", "3a", 0, 0, 0], ["Te", "3b", 0, 0, 0.5], ["Te", "9d", 0.5, 0, 0.5], ["S", "9e", 0.5, 0, 0]], "relaxed_in": "r²SCAN+rVV10", "starting_structure": "a calculated one from the Alexandria database"}, "values": {"sites": {"Y1": {"Vzz_1e21_V_per_m2": -0.09, "asymmetry": 0.0}, "Y2": {"Vzz_1e21_V_per_m2": -2.7, "asymmetry": 0.06}, "As": {"Vzz_1e21_V_per_m2": -0.46, "asymmetry": 0.0, "Vzz_axis": "along c", "isotope": "75As", "quadrupole_coupling_size_MHz": 3.43, "highest_NQR_line_MHz": 1.72}, "Te1": {"Vzz_1e21_V_per_m2": 7.0, "asymmetry": 0.0}, "Te2": {"Vzz_1e21_V_per_m2": 7.09, "asymmetry": 0.41}, "S": {"Vzz_1e21_V_per_m2": 0.58, "asymmetry": 0.36, "isotope": "33S", "quadrupole_coupling_size_MHz": 0.974, "highest_NQR_line_MHz": 0.497}}}, "ground_state": {"method": "r²SCAN+rVV10", "program": "dft", "energy_above_hull_meV_per_atom": 32, "magnetic_order": "none"}, "notes_on_the_results": {"notes": ["At As, a coarser mesh of k-points changes the gradient by 20%.", "By Löwdin's projections, As's p orbital along the axis of Vzz holds 1.35 electrons, and the two across it 1.33 each on average. These counts move charge from anions to cations, so they compare only between sites with like neighbours, and to about 0.03 electron. In our tests an imbalance of under 0.2 electron followed the gradient poorly.", "At Y1, Y2, Te1, Te2 and S, a coarser mesh of k-points may change the gradient by up to a quarter, or by 0.04 × 10²¹ V/m² where it is small."]}, "run_times": {"this_property": ["r²SCAN+rVV10 single point with electric field gradients, 2 runs (16 atoms): 10 s (6×6×6 k-mesh) and 20 s (8×8×8 k-mesh) on 16 vCPUs (AMD EPYC).", "r²SCAN+rVV10 single point (16 atoms, 8×8×8 k-mesh): 76 s on 16 vCPUs (Intel Xeon).", "Together these used 28 vCPU-minutes."]}}